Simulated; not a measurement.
{"formula": "CuV2S4", "space_group": "F-43m", "property": "effective masses", "method": {"name": "r²SCAN without spin–orbit coupling or phonons, as the bare bands' conductivity masses, averaged over each edge's carriers at 300 K", "program": "The DFT code and BoltzTraP2 26.3.1", "known_error": "Our tests don't cover masses that fail their checks, or that are from a gap under 0.1 eV."}, "notes": ["Carrier masses, by BoltzTraP2 on the DFT code's bands in r²SCAN without spin–orbit coupling, whose gap is 0.09 eV. They are averaged over the carriers in all of a band edge's valleys at 300 K, with one relaxation time. The figures in these notes are only a guide, and aren't given as values.", "The remaining notes are on the crystal's structure and ground state.", "r²SCAN can choose the wrong magnetic order, or give one to a crystal that really has none."], "caution": "Some of these results are doubtful; see the notes after them.", "structure": {"cell": {"a": 9.845}, "sites": [["Cu", "4a", 0, 0, 0], ["Cu", "4c", 0.25, 0.25, 0.25], ["V", "16e", 0.618, 0.618, 0.618], ["S", "16e", 0.3785, 0.3785, 0.3785], ["S", "16e", 0.8667, 0.8667, 0.8667]], "relaxed_in": "r²SCAN", "starting_structure": "a calculated one from the Materials Project"}, "values": {"electron_mass_mₑ": null, "hole_mass_mₑ": null}, "ground_state": {"method": "r²SCAN", "program": "dft", "energy_above_hull_meV_per_atom": 13, "magnetic_order": "ferromagnetic"}, "notes_on_the_results": {"notes": ["Electrons, whose edge lies at W: 14.4 mₑ in all directions. Their density-of-states mass, that of one band with both spins which would hold as many carriers as all their valleys do, is 15.4 mₑ. At the edge's own wavevector, the next band of its spin lies 0.14 eV higher. Among the states within 0.1 eV of the edge, that vertical distance falls to zero. The other spin's edge lies about 0.11 eV higher.", "Holes, whose edge lies at Γ: 0.71 mₑ in all directions. Their density-of-states mass, that of one band with both spins which would hold as many carriers as all their valleys do, is 0.89 mₑ. Three bands of one spin meet at the edge, to within 5 meV. The other spin's edge lies about 0.09 eV lower.", "With a gap under 0.1 eV the masses are unsure, since a slight error in the levels could close it, or change a light mass greatly.", "The remaining notes are on the crystal's structure and ground state.", "The V ions lie on a symmetry axis and, by a rough count from the net moment, may have their d level partly filled, and no run started from a Jahn–Teller distortion that alternates from ion to ion. So r²SCAN could have missed a gap that needs such a distortion, or an order of the orbitals or charges.", "Calculated moments can open a gap as narrow as this crystal's in one that is really a metal, as r²SCAN's do in TaSe₂, though a real gap may also be wider."]}, "run_times": {"this_property": ["r²SCAN single point with band energies, 6 runs (14 atoms, 8×8×8 k-mesh, spin-polarised): from 17 s (bands at 16 k-points) to 77 s (bands at 320 k-points) on 16 vCPUs (AMD EPYC), summing to 3.6 min.", "BoltzTraP2, band interpolation and Boltzmann transport (14 atoms, 15 bands, 303 irreducible k-points): 17 s on 4 vCPUs (AMD EPYC).", "Together these used 60 vCPU-minutes."]}}